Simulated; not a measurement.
{"formula": "Hf5MnZn4", "space_group": "P4/mmm", "property": "plasma frequency and Fermi velocity", "method": {"name": "r²SCAN", "program": "The DFT code and BoltzTraP2 26.3.1", "known_error": "In our tests on 28 metals, its plasma frequencies missed the measured ones by 13% in the median and were mostly too high, most of all in the magnets Fe and FeSn, at 1.7 and 2.6 times the measured."}, "notes": ["BoltzTraP2 interpolated the bands from 1965 irreducible k-points. The sums over the Fermi surface are at 300 K, without spin–orbit coupling. The plasma frequency is Drude's, unscreened. All electrons are taken to have one mean free path λ, which isn't calculated. Correlations that make electrons heavier are left out."], "values": {"plasma_frequency_eV": 2.52, "rms_fermi_velocity_1e5_m_per_s": 3.72, "resistivity_times_mean_free_path_1e-16_ohm_m2": 30.5, "lowest_plasma_frequency_eV": 1.28, "highest_plasma_frequency_eV": 2.96, "resistivity_times_mean_free_path_along_best_axis_1e-16_ohm_m2": 22.6, "resistivity_times_mean_free_path_along_worst_axis_1e-16_ohm_m2": 103}, "structure": {"cell": {"a": 3.244, "c": 16.403}, "sites": [["Hf", "1a", 0, 0, 0], ["Hf", "2g", 0, 0, 0.2037], ["Hf", "2g", 0, 0, 0.4089], ["Mn", "1d", 0.5, 0.5, 0.5], ["Zn", "2h", 0.5, 0.5, 0.1014], ["Zn", "2h", 0.5, 0.5, 0.3052]], "relaxed_in": "r²SCAN", "starting_structure": "a calculated one from the Open Quantum Materials Database"}, "ground_state": {"method": "r²SCAN", "program": "dft", "energy_above_hull_meV_per_atom": 19, "magnetic_order": "none"}, "notes_on_the_results": {"notes": ["The plasma frequency is 2.96 eV in the ab plane and 1.28 along c, with a root mean square of 2.52. On their own k-mesh, these sums have 0.30 states per eV and atom at the Fermi level.", "The resistivity times λ is 22.6 × 10⁻¹⁶ Ω m² in the ab plane and 103 along c, with a harmonic mean of 30.5."]}, "run_times": {"this_property": ["r²SCAN single point with band energies (10 atoms, 288 k-points, bands at 56 k-points): 25 s on 4 vCPUs (AMD EPYC).", "r²SCAN single point with band energies, 8 runs (10 atoms, 288 k-points): from 10 s (bands at 128 k-points) to 37 s (bands at 1,965 k-points) on 16 vCPUs (AMD EPYC), summing to 3.0 min.", "BoltzTraP2, band interpolation and Boltzmann transport, 5 runs (10 atoms, 6 bands): from 2 s (56 irreducible k-points) to 31 s (1,965 irreducible k-points) on 4 vCPUs (AMD EPYC), summing to 48 s.", "Together these used 53 vCPU-minutes."]}}